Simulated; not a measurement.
{"formula": "La2Ir4Ga3Al", "space_group": "P-4m2", "property": "Mössbauer parameters", "of": {"nucleus": "193Ir"}, "method": {"name": "r²SCAN", "program": "dft", "known_error": "These runs use's own PAW data, which differ from the ground state's."}, "notes": ["Spin–orbit coupling is left out, which can move the gradients at and beside Ir. In our tests it moved some heavy elements' by next to nothing, and Bi's in Bi₂Se₃ by over half."], "values": {"sites": {"Ir1": {"isomer_shift_mm_per_s": 0.02, "quadrupole_splitting_mm_per_s": 4.67, "Vzz_1e21_V_per_m2": 30.3, "asymmetry": 0, "Vzz_axis": "along c"}, "Ir2": {"isomer_shift_mm_per_s": 0.0, "quadrupole_splitting_mm_per_s": 4.71, "Vzz_1e21_V_per_m2": 30.6, "asymmetry": 0, "Vzz_axis": "along c"}, "Ir3": {"isomer_shift_mm_per_s": 1.27, "quadrupole_splitting_mm_per_s": -2.5, "Vzz_1e21_V_per_m2": -16.2, "asymmetry": 0.06, "Vzz_axis": "along c (towards a neighbouring Ga)"}}, "mean_isomer_shift_mm_per_s": 0.64}, "structure": {"cell": {"a": 4.286, "c": 10.291}, "sites": [["La", "2g", 0, 0.5, 0.2384], ["Ir", "1a", 0, 0, 0], ["Ir", "1b", 0.5, 0.5, 0], ["Ir", "2g", 0, 0.5, 0.6305], ["Ga", "1c", 0.5, 0.5, 0.5], ["Ga", "2g", 0, 0.5, 0.8764], ["Al", "1d", 0, 0, 0.5]], "relaxed_in": "r²SCAN", "starting_structure": "a calculated one from the Alexandria database"}, "ground_state": {"method": "r²SCAN", "program": "dft", "energy_above_hull_meV_per_atom": 17, "magnetic_order": "none"}, "notes_on_the_results": {"notes": ["The parameters are for atoms at rest. Velocities are for the γ ray of 73 keV. The splitting has the sign of eQVzz, for the ground level's tabulated quadrupole moment Q of +751 mb (Stone, IAEA, INDC(NDS)-0833, 2021). A site's number counts its element's sites in the structure's order.", "By Löwdin's projections in the DFT code, Ir1's d orbitals hold 8.09 electrons, and dxy + dx²−y² − (dxz + dyz)/2 − dz² is −0.16, with z along the axis of Vzz; Ir2's d orbitals hold 8.09 electrons, and dxy + dx²−y² − (dxz + dyz)/2 − dz² is −0.17, with z along the axis of Vzz; Ir3's d orbitals hold 8.22 electrons, and dxy + dx²−y² − (dxz + dyz)/2 − dz² is +0.03, with z along the axis of Vzz. These counts move charge from anions to cations, so they compare only between sites with like neighbours, and to about 0.03 electron. A positive imbalance makes Vzz more positive, but uneven p orbitals, which aren't counted, often outweigh it.", "The isomer shift is against Ir metal, from the density at the nucleus by a straight line that is fitted to the measured shifts of 7 sites. So few sites make the known error itself unsure, and five of them are complex ions, which we calculated in salts of our own choice."]}, "run_times": {"this_property": ["r²SCAN single point with electric field gradients (10 atoms, 2,250 k-points): 4.7 min on 4 vCPUs (Intel Xeon).", "r²SCAN single point with electric field gradients on a coarser k-mesh as a check (10 atoms, 968 k-points): 2.2 min on 4 vCPUs (Intel Xeon).", "r²SCAN single point (10 atoms, 486 k-points): 46 s on 4 vCPUs (AMD EPYC).", "Together these used 31 vCPU-minutes."]}}